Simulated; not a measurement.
{"formula": "Ca3Pd4As4", "space_group": "Pmmm", "property": "orbital make-up of the electronic states", "method": {"name": "r²SCAN, with Löwdin's projections of the states", "program": "our DFT code", "known_error": "In our tests on 61 crystals, our DFT code and VASP agreed within 0.05 eV on a centre and 1 point on a share nine times in ten, but another choice of orbitals often changes a share by 10 to 60% of itself, and typically moves a centre by 0.1 eV, or by 0.3 for an early metal's d and 0.7 for a metal's p."}, "notes": ["Our DFT code projects the states on free atoms' orbitals, made orthogonal by Löwdin's method, and our own script averages over energy, so counts and shares are approximate.", "A shell's centre is the mean energy of the middle 80% of its filled states, over all its element's atoms, and its marks are the means around their 10% and 90% points. Its count includes its share of the bonds, so a formally empty shell has one too.", "Energies are from the Fermi level, and states are counted down to −12 eV, or −17 for As 4s and As 4p. A shell may have gaps between its marks, so its centre is a mean and needn't be a level. Weight in a distant band can pull a mark far out, and the centre too.", "Densities of states are of both spins, and are converged to about 5%, except beside narrow peaks and in dips. Those at the Fermi level are averaged over about 0.1 eV, so beside a steep edge they take in its tail.", "The rest of the states lies in shells that aren't named, such as most elements' outer s, or in no orbital, as between the atoms. Most metals' empty p shells aren't projected on, so their neighbours' counts and shares take in part of that weight.", "The empty d shell of Ca is projected on for the shares, and not for the counts.", "The d shell of Ca is wide enough to take in part of the neighbours' states, so its weight at the Fermi level can be too high."], "values": {"filled_shells": {"Pd 4d": {"electrons_per_atom": 9.3, "centre_eV": -3.19, "lower_mark_eV": -5.0, "upper_mark_eV": -1.5}, "As 4s": {"electrons_per_atom": 1.7, "centre_eV": -11.46, "lower_mark_eV": -12.7, "upper_mark_eV": -6.2}, "As 4p": {"electrons_per_atom": 4.0, "centre_eV": -3.43, "lower_mark_eV": -5.7, "upper_mark_eV": -0.7}}, "states_at_the_fermi_level_per_eV_per_atom": 0.34, "mean_states_per_eV_per_atom_in_ranges_from_the_fermi_level": {"−1.5 to 0 eV": 0.51, "−0.3 to 0 eV": 0.46, "0 to 0.3 eV": 0.25, "0 to 1.5 eV": 0.27}, "shares_at_the_fermi_level_percent": {"As 4p": 42, "Pd 4d": 32, "Ca 3d": 15, "As 4s": 3, "the rest": 7}, "states_at_the_fermi_level_per_eV_per_atom_of_its_element": {"Ca 3d": 0.19, "Pd 4d": 0.3, "As 4s": 0.027, "As 4p": 0.4}}, "structure": {"cell": {"a": 4.089, "b": 4.269, "c": 12.635}, "sites": [["Ca", "1a", 0, 0, 0], ["Ca", "2r", 0, 0.5, 0.2994], ["Pd", "1c", 0, 0, 0.5], ["Pd", "1h", 0.5, 0.5, 0.5], ["Pd", "2s", 0.5, 0, 0.1882], ["As", "2s", 0.5, 0, 0.3806], ["As", "2t", 0.5, 0.5, 0.0985]], "relaxed_in": "r²SCAN", "starting_structure": "a calculated one, made by putting other elements into a structure from the Materials Project or the Crystallography Open Database and relaxing it with the learned potential PET-OMat"}, "ground_state": {"method": "r²SCAN", "program": "our DFT code", "energy_above_hull_meV_per_atom": 0, "magnetic_order": "none"}, "notes_on_the_results": {"notes": ["Within 1.5 eV of the Fermi level the density of states, per eV and atom and averaged over about 0.1 eV, is highest (0.69) at −1.45 eV. Within 1.5 eV of the Fermi level it is lowest (0.20) at +0.35 eV."]}, "run_times": {"this_property": ["Our DFT code, r²SCAN single point with density of states, 2 runs (11 atoms, 216 k-points, 1,440-point k-mesh for the density of states): 31 to 41 s each on 16 vCPUs (AMD EPYC).", "Of these, the runs added for the analysis of the shells (methods run: r²SCAN) used 8.3 vCPU-minutes.", "Of these, the runs added for the analysis of the Fermi level (methods run: r²SCAN) used 11 vCPU-minutes.", "A calculation may also rest on runs that weren't added for it."]}}